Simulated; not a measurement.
{"formula": "CoPdPt14", "space_group": "Amm2", "property": "Bader charges", "method": {"name": "r²SCAN, with Bader's analysis of the density", "program": "our DFT code", "known_error": "In our tests on over 100 crystals, our DFT code's and VASP's mean charges of an element differed by 0.01 e in the median, and by about 0.3 e at most, in perchlorates, where our DFT code's match a calculation with all the electrons."}, "notes": ["Sites are numbered by element in the order of the structure's list, and are given only where an element's atoms differ by 0.05 e or more.", "A Bader charge is not an oxidation state: in a salt it's usually smaller, and in an alloy it also counts how the atoms share the space.", "Our own script averages the atoms' charges, and gives any maximum of the density on a bond between two like atoms of a non-metal or metalloid to those atoms.", "Electrons between the atoms, as in an electride, count as an atom's unless the density has a maximum there.", "The values leave out spin–orbit coupling.", "The remaining notes are on the crystal's structure and ground state.", "r²SCAN puts the magnetic metals Cr, Fe and Co too low in energy beside many of their compounds, so one that has been made can seem unstable, most of all where that element is among its competing phases.", "r²SCAN can give a metal moments that are too large, or that the real one lacks, and can choose the wrong order."], "structure": {"cell": {"a": 9.215, "b": 5.501, "c": 9.549}, "sites": [["Co", "2a", 0, 0, 0], ["Pd", "2a", 0, 0, 0.4944], ["Pt", "2b", 0.5, 0, 0.1666], ["Pt", "2b", 0.5, 0, 0.6686], ["Pt", "4c", 0.2439, 0, 0.8315], ["Pt", "4c", 0.2491, 0, 0.3306], ["Pt", "4d", 0, 0.2492, 0.2455], ["Pt", "4e", 0.5, 0.25, 0.9178], ["Pt", "8f", 0.2441, 0.2481, 0.0798]], "relaxed_in": "r²SCAN", "starting_structure": "a calculated one from the Alexandria database"}, "values": {"mean_charges_e": {"Co": 0.79, "Pd": 0.1, "Pt": -0.06}, "charges_of_unlike_sites_e": {"Pt1": -0.01, "Pt2": -0.02, "Pt3": -0.06, "Pt4": -0.02, "Pt5": -0.16, "Pt6": -0.02, "Pt7": -0.08}, "mean_basin_volumes_Å3": {"Co": 10.1, "Pd": 13.8, "Pt": 15.6}}, "ground_state": {"method": "r²SCAN", "program": "our DFT code", "energy_above_hull_meV_per_atom": 48, "magnetic_order": "antiferromagnetic"}, "notes_on_the_results": {"notes": ["The remaining notes are on the crystal's structure and ground state.", "Against the structure on which the magnetic orders were first compared, the lowest one's relaxation shifts atoms by up to 0.05 Å."]}, "run_times": {"this_property": ["Our DFT code, r²SCAN single point with Bader charges (32 atoms, 504 k-points, spin-polarised): 42 min on 16 vCPUs (Intel Xeon)."]}}